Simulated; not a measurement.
{"formula": "K2La2PaS6", "space_group": "C2/m", "property": "magnetic ordering temperature, exchange couplings and magnons", "method": {"name": "r²SCAN+rVV10 fit to collinear orders' energies, with a classical Monte Carlo", "program": "The DFT code and UppASD 6.0.2", "known_error": "Our tests had too few crystals with such spins to give its error."}, "notes": ["These values belong to the calculated collinear order, which may well not be the real one, and another order would have others.", "The couplings are from the energies of collinear orders, with the relaxed crystal held. 10 runs were made, in cells of up to 22 atoms. The k-meshes have 30 to 32 points.", "The Curie–Weiss temperature is much rougher than an ordering temperature, and can have the wrong sign where couplings compete.", "With the same couplings, quantum spins S would have mean-field and Curie–Weiss temperatures (S + 1)/S times as large as these classical ones.", "The remaining notes are on the crystal's structure and ground state.", "Few compounds of Pa have been made, so a missing competing phase is likelier than usual.", "A partly filled 5f shell has several states in r²SCAN, and a calculation can end in one that is up to 0.1 eV per atom above the lowest, with another gap and another ranking of the magnetic orders.", "r²SCAN puts the filled 5f levels of protactinium too high and the empty ones too low, so the real gap may be much wider than r²SCAN's.", "With spin–orbit coupling a gap in r²SCAN+rVV10 is usually too narrow, so it needn't be nearer the real one than the gap without.", "r²SCAN+rVV10 can choose the wrong magnetic order, or give one to a crystal that really has none."], "caution": "Some of these results are doubtful; see the notes after them.", "values": {"curie_temperature_K": null}, "structure": {"cell": {"a": 7.325, "b": 12.548, "c": 7.701, "beta": 108.51}, "sites": [["K", "4g", 0, 0.1698, 0], ["La", "4h", 0, 0.3349, 0.5], ["Pa", "2c", 0, 0, 0.5], ["S", "4i", 0.2446, 0, 0.2961], ["S", "8j", 0.2257, 0.1611, 0.7029]], "relaxed_in": "r²SCAN+rVV10", "starting_structure": "a calculated one from the Alexandria database"}, "ground_state": {"method": "r²SCAN+rVV10", "program": "dft", "energy_above_hull_meV_per_atom": 57, "magnetic_order": "ferromagnetic", "kind_of_order_is_decided_in_this_method": false}, "notes_on_the_results": {"notes": ["Because of the f moments of Pa, none of the figures below is given as a value.", "They are fitted to E = −Σ J e·e over pairs of unit vectors, so a positive J favours parallel spins. There are 4 couplings, out to 8.8 Å, which take in those of longer bonds. The fit misses the energies by 0.00 meV per spin, where those energies span 2.3 meV per spin. The spins are Pa 1.0 μB, by the orders' net moments. Spin–orbit coupling is left out, and the functional describes the f moments of Pa badly, so what follows may be far from the truth.", "The chief couplings in meV, each with the first atom's number of such neighbours: Pa–Pa +0.56 (4 at 7.26 Å), +0.43 (2 at 7.32 Å), +0.02 (2 at 7.70 Å), 0.00 (2 at 8.78 Å).", "All of one atom's couplings add up to: Pa +3.14 meV.", "In the model this order is stable against every small turn, so no spiral, canting or other order lies lower.", "In a classical Monte Carlo (UppASD) it orders at 7.1 K, against 12 K in mean field. The Curie–Weiss temperature is +12 K for these classical spins.", "Magnons, by UppASD's linear spin-wave theory without anisotropy: their band is 9.4 meV wide, and the stiffness D of ħω = Dq² is 25 meV Å², the geometric mean of three principal values that run from 2.3 to 88. That is an exchange stiffness A of 0.03 pJ/m.", "The remaining notes are on the crystal's structure and ground state.", "The ground state's moments on protactinium are the spins alone, without the orbital moments that spin–orbit coupling brings. The real moments on protactinium, and their order, may be quite different, or they may vanish.", "The magnetic order is undecided, since the lowest states are too close to rank with confidence."]}, "run_times": {"this_property": ["r²SCAN+rVV10 single point, 10 runs (22 atoms, spin-polarised): from 14 s (32 k-points) to 30 s (30 k-points) on 16 vCPUs (Intel Xeon), summing to 3.6 min.", "UppASD, classical Heisenberg Monte Carlo temperature scan with the model's ground state and spin waves (1 spin and 5 couplings per cell, supercells of some thousands of spins): 20 s on 16 vCPUs (AMD EPYC).", "Together these used 62 vCPU-minutes."]}}